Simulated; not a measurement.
{"material": "amorphous P₀.₇Ta₀.₃O₂.₅ on GaN", "family": "amorphous insulators on GaN and silicon carbide", "design": {"channel": "GaN", "host": "P", "guest": "Ta", "share": 0.3, "nitrogen": 0}, "what": "one cell of amorphous P₀.₇Ta₀.₃O₂.₅", "formula": "Ta9O75P21", "method": "Quenched from the melt with the learned potential PET-MAD, which also gave the vibrations, and relaxed with its cell in r²SCAN (our DFT code). The gap with vibrations is from one snapshot, so its difference from the gap at rest is noisy. A gap is at Γ. It passes over one filled level for every 20 anions, and up to as many empty ones that are spread over fewer than ten atoms. The optical permittivity is from r²SCAN in VASP.", "check_against_measurements": {"summary": "Barriers for holes were compared with 18 photoemission values from three groups, mostly of simple oxides on GaN. A change of insulator within one group's values was 0.63 eV off, against 1.03 eV for predicting no change, but among the metal oxides alone it was hardly better than predicting no change. Barriers for electrons failed the same check (1.6 eV off, no better than no change), and oxynitrides, the interface's own dipole and the other properties are unchecked.", "properties": {"barrier for holes": {"bar": "missed, with an error in a change of 0.63 eV, where 0.5 was allowed and predicting no change gives 1.03", "least_change_taken_as_resolved": "0.65 eV"}}, "failed": {"barrier for electrons": "an error in a change of 1.63 eV, against a bar of 0.50 and 1.60 for predicting no change"}}, "known_limit": "Against 12 measured cases on GaN and SiC, ten of this method's conduction edges were within about 0.8 eV, as often high as low. MgO's was about 3 eV too low, and that of an oxide of Al and Ti 1.5 eV too high. So a change in the barrier for electrons between insulators was no better than predicting none.", "caveats": ["By our own rule, a cell is partly crystallised if its cations' strongest Bragg peak is over half a perfect crystal's. Glassy ones have 0.15 to 0.4 of it, and some lie between.", "The hybrid's gaps of these glasses can miss those of real films by about 2 eV either way. Silica's is 9.9 eV against a measured 8.9 (Afanas'ev and Stesmans, 2000), and MgO's barriers on GaN are 2.3 eV for holes and 0.1 for electrons, against a measured 1.2 and 2.8 (Supardan and colleagues, 2019)."], "quench_ps": 13.8, "partly_crystallised": false, "density_g_cm3": 3.36, "optical_permittivity_zz": 2.455, "gap_ev": {"r2scan": 3.363, "hse06": 4.478, "dielectric_dependent_pbe0": 6.745, "dielectric_dependent_pbe0_with_vibrations": 6.618}, "cations": {"P": {"anions_around": 4.0, "median_bond_angstrom": 1.546}, "Ta": {"anions_around": 6.111, "median_bond_angstrom": 1.995}}, "largest_force_left_ev_angstrom": 0.038, "structure_from_learned_potential": {"lattice_angstrom": [[12.252, 0.0, 0.0], [0.0, 12.252, 0.0], [0.0, 0.0, 12.252]], "sites_fractional": [["O", 0.4258, 0.2447, 0.6622], ["O", 0.9921, 0.2789, 0.485], ["O", 0.9532, 0.5394, 0.8819], ["O", 0.9358, 0.737, 0.7947], ["O", 0.1469, 0.5882, 0.969], ["O", 0.6922, 0.5369, 0.7599], ["P", 0.2222, 0.426, 0.6987], ["P", 0.8409, 0.5719, 0.5108], ["Ta", 0.5973, 0.8255, 0.6022], ["P", 0.6202, 0.1017, 0.5548], ["P", 0.0288, 0.8881, 0.2616], ["P", 0.7216, 0.3155, 0.9232], ["P", 0.7772, 0.0761, 0.3774], ["O", 0.927, 0.8166, 0.2893], ["O", 0.8442, 0.3097, 0.1531], ["O", 0.0701, 0.1999, 0.0207], ["P", 0.9161, 0.4257, 0.8448], ["O", 0.4551, 0.7687, 0.9634], ["O", 0.0021, 0.7672, 0.0164], ["Ta", 0.4871, 0.4582, 0.9571], ["O", 0.8076, 0.6439, 0.0639], ["O", 0.8294, 0.3907, 0.9315], ["O", 0.5729, 0.6798, 0.6736], ["P", 0.1694, 0.8085, 0.7094], ["O", 0.6388, 0.9822, 0.586], ["O", 0.2695, 0.1711, 0.9072], ["O", 0.9228, 0.948, 0.6979], ["O", 0.9182, 0.4719, 0.4777], ["O", 0.9763, 0.2032, 0.2806], ["O", 0.4649, 0.1549, 0.9767], ["O", 0.0098, 0.9956, 0.3259], ["P", 0.4263, 0.22, 0.5308], ["O", 0.8795, 0.8334, 0.4995], ["Ta", 0.1272, 0.2442, 0.9009], ["O", 0.4482, 0.8122, 0.5297], ["O", 0.823, 0.8519, 0.0729], ["O", 0.3343, 0.1794, 0.1037], ["O", 0.6578, 0.1876, 0.6292], ["P", 0.2641, 0.146, 0.3911], ["O", 0.1561, 0.4735, 0.6126], ["O", 0.0769, 0.7948, 0.6287], ["O", 0.9988, 0.9314, 0.138], ["O", 0.6321, 0.6958, 0.8722], ["Ta", 0.0298, 0.677, 0.8955], ["O", 0.4983, 0.5548, 0.8186], ["O", 0.4936, 0.1083, 0.531], ["O", 0.0563, 0.0868, 0.5657], ["P", 0.7577, 0.743, 0.1066], ["O", 0.545, 0.5898, 0.0261], ["O", 0.3243, 0.9906, 0.9947], ["P", 0.34, 0.1075, 0.9906], ["O", 0.3393, 0.5197, 0.9697], ["O", 0.6691, 0.1151, 0.4348], ["Ta", 0.8934, 0.7989, 0.6502], ["O", 0.5556, 0.4027, 0.6578], ["O", 0.3194, 0.9713, 0.5916], ["O", 0.6602, 0.793, 0.4646], ["O", 0.4734, 0.3087, 0.4684], ["O", 0.8195, 0.6392, 0.4087], ["O", 0.7045, 0.3118, 0.7954], ["P", 0.2234, 0.4981, 0.9299], ["O", 0.3545, 0.4371, 0.665], ["O", 0.7605, 0.9578, 0.3453], ["O", 0.1332, 0.8334, 0.267], ["O", 0.3061, 0.1846, 0.5143], ["O", 0.4494, 0.355, 0.8307], ["P", 0.865, 0.2504, 0.2525], ["Ta", 0.716, 0.3992, 0.6686], ["P", 0.8915, 0.3447, 0.4716], ["O", 0.7336, 0.7539, 0.2299], ["O", 0.7256, 0.2101, 0.9751], ["O", 0.477, 0.8809, 0.7037], ["P", 0.9439, 0.8827, 0.0347], ["O", 0.8735, 0.0992, 0.4496], ["O", 0.1881, 0.3861, 0.9649], ["P", 0.5557, 0.7101, 0.9816], ["O", 0.7807, 0.1486, 0.2721], ["P", 0.4473, 0.362, 0.7069], ["O", 0.1888, 0.0459, 0.4111], ["O", 0.0088, 0.3476, 0.8431], ["O", 0.6396, 0.771, 0.0578], ["P", 0.38, 0.8734, 0.6202], ["O", 0.6327, 0.3997, 0.9577], ["O", 0.2089, 0.3143, 0.7458], ["P", 0.4588, 0.2217, 0.0916], ["O", 0.7364, 0.5203, 0.555], ["O", 0.1666, 0.2285, 0.373], ["O", 0.3588, 0.1402, 0.3204], ["O", 0.165, 0.9288, 0.7509], ["O", 0.5416, 0.2042, 0.1736], ["O", 0.2236, 0.5111, 0.8022], ["Ta", 0.793, 0.7989, 0.3737], ["O", 0.864, 0.4317, 0.7314], ["O", 0.8984, 0.639, 0.5974], ["O", 0.8345, 0.3278, 0.3589], ["Ta", 0.0515, 0.0272, 0.7018], ["Ta", 0.046, 0.1268, 0.4089], ["P", 0.5978, 0.6159, 0.7769], ["O", 0.9487, 0.9505, 0.9375], ["O", 0.8031, 0.3224, 0.5577], ["O", 0.0564, 0.1391, 0.7968], ["O", 0.4464, 0.3467, 0.057], ["O", 0.2883, 0.784, 0.6696], ["O", 0.1518, 0.7344, 0.8107], ["O", 0.7439, 0.8067, 0.6734]]}, "structure_after_r2scan": {"lattice_angstrom": [[12.215, -0.057, 0.585], [-0.057, 11.999, 0.389], [0.585, 0.389, 11.77]], "sites_fractional": [["O", 0.4057, 0.2483, 0.6685], ["O", 0.0069, 0.281, 0.4854], ["O", 0.9529, 0.5282, 0.8632], ["O", 0.9155, 0.7408, 0.8159], ["O", 0.1166, 0.5789, 0.998], ["O", 0.6801, 0.5125, 0.768], ["P", 0.2216, 0.4612, 0.7119], ["P", 0.845, 0.5704, 0.5211], ["Ta", 0.5948, 0.8249, 0.6097], ["P", 0.6226, 0.1123, 0.5571], ["P", 0.0432, 0.9164, 0.2263], ["P", 0.7071, 0.3055, 0.9459], ["P", 0.7987, 0.0892, 0.3697], ["O", 0.956, 0.8291, 0.2822], ["O", 0.8914, 0.3439, 0.1359], ["O", 0.0537, 0.1649, 0.0266], ["P", 0.898, 0.4166, 0.8466], ["O", 0.4801, 0.7692, 0.01], ["O", 0.0226, 0.8026, 0.0026], ["Ta", 0.4569, 0.4354, 0.9819], ["O", 0.8662, 0.655, 0.0462], ["O", 0.794, 0.4087, 0.9361], ["O", 0.5707, 0.6687, 0.6786], ["P", 0.1552, 0.7985, 0.7108], ["O", 0.6364, 0.9914, 0.5971], ["O", 0.2556, 0.171, 0.8987], ["O", 0.9049, 0.9516, 0.6954], ["O", 0.9335, 0.4768, 0.4877], ["O", 0.0091, 0.2255, 0.269], ["O", 0.4484, 0.1388, 0.9466], ["O", 0.0336, 0.0135, 0.3059], ["P", 0.4287, 0.2339, 0.5316], ["O", 0.8855, 0.8369, 0.5002], ["Ta", 0.1094, 0.2381, 0.9048], ["O", 0.4552, 0.8133, 0.5251], ["O", 0.8258, 0.8591, 0.0364], ["O", 0.3189, 0.111, 0.095], ["O", 0.6491, 0.2009, 0.6331], ["P", 0.2812, 0.1775, 0.3751], ["O", 0.1708, 0.5367, 0.6319], ["O", 0.0666, 0.7955, 0.6292], ["O", 0.975, 0.9657, 0.1177], ["O", 0.6286, 0.6746, 0.8785], ["Ta", 0.0003, 0.6681, 0.9217], ["O", 0.4832, 0.5434, 0.8396], ["O", 0.4996, 0.1225, 0.5301], ["O", 0.0653, 0.0724, 0.561], ["P", 0.787, 0.7406, 0.0955], ["O", 0.5293, 0.5627, 0.0486], ["O", 0.3115, 0.9686, 0.9311], ["P", 0.3256, 0.083, 0.9593], ["O", 0.3101, 0.5021, 0.0142], ["O", 0.6874, 0.1302, 0.4338], ["Ta", 0.8854, 0.8002, 0.6633], ["O", 0.5496, 0.3954, 0.6705], ["O", 0.3212, 0.9729, 0.5843], ["O", 0.6712, 0.8032, 0.465], ["O", 0.4826, 0.3304, 0.4695], ["O", 0.8343, 0.6437, 0.4123], ["O", 0.6966, 0.2857, 0.816], ["P", 0.2014, 0.4927, 0.9593], ["O", 0.355, 0.4517, 0.6693], ["O", 0.7819, 0.9719, 0.3343], ["O", 0.1505, 0.8757, 0.1878], ["O", 0.3144, 0.1932, 0.5057], ["O", 0.4166, 0.3484, 0.8474], ["P", 0.9019, 0.2763, 0.2399], ["Ta", 0.7098, 0.3716, 0.6739], ["P", 0.9084, 0.3495, 0.471], ["O", 0.7727, 0.7479, 0.2228], ["O", 0.7358, 0.2082, 0.0143], ["O", 0.4607, 0.871, 0.7081], ["P", 0.952, 0.908, 0.0088], ["O", 0.8888, 0.1047, 0.4451], ["O", 0.1556, 0.3759, 0.9814], ["P", 0.5632, 0.6847, 0.0041], ["O", 0.812, 0.1734, 0.2618], ["P", 0.4328, 0.3632, 0.7177], ["O", 0.2145, 0.066, 0.3845], ["O", 0.972, 0.3225, 0.8698], ["O", 0.6689, 0.7166, 0.0661], ["P", 0.3754, 0.8695, 0.6159], ["O", 0.6002, 0.3705, 0.9761], ["O", 0.1838, 0.3447, 0.7478], ["P", 0.4384, 0.1722, 0.0803], ["O", 0.7381, 0.5064, 0.5573], ["O", 0.1809, 0.2554, 0.3716], ["O", 0.3782, 0.1973, 0.295], ["O", 0.1519, 0.9181, 0.7557], ["O", 0.5318, 0.1384, 0.1395], ["O", 0.2358, 0.5224, 0.8293], ["Ta", 0.8144, 0.8067, 0.3738], ["O", 0.8577, 0.4129, 0.7275], ["O", 0.8865, 0.6363, 0.6133], ["O", 0.8656, 0.35, 0.3503], ["Ta", 0.0407, 0.0219, 0.7146], ["Ta", 0.0647, 0.1345, 0.403], ["P", 0.5906, 0.597, 0.7857], ["O", 0.9606, 0.979, 0.9016], ["O", 0.8109, 0.31, 0.5548], ["O", 0.0614, 0.1501, 0.7802], ["O", 0.4113, 0.3028, 0.0732], ["O", 0.2768, 0.7763, 0.6635], ["O", 0.1285, 0.7142, 0.8134], ["O", 0.7321, 0.8073, 0.6834]]}, "run_times": ["r²SCAN and HSE06 on the channel's crystal in our DFT code (4 atoms): 11 s on 16 vCPUs (Intel Xeon).", "melt, quench and vibrations of the glass with PET-MAD, 6 runs (105 atoms): 1,469 to 3,062 s each on 4 vCPUs (AMD EPYC, Intel Xeon).", "r²SCAN relaxation of the glass in our DFT code, 6 runs (105 atoms): 200 to 850 s each on 16 vCPUs (AMD EPYC, Intel Xeon).", "levels of the glass in our DFT code, once with HSE06 and twice with dielectric-dependent PBE0, 6 runs (105 atoms): 244 to 574 s each on 16 vCPUs (AMD EPYC, Intel Xeon).", "melt and quench of the insulator on the channel with PET-MAD, 10 runs (282 atoms): 712 to 2,205 s each on 16 vCPUs (AMD EPYC, Intel Xeon).", "r²SCAN relaxation of the stack in our DFT code, 10 runs (372 atoms): 565 to 1,370 s each on 16 vCPUs (AMD EPYC, Intel Xeon)."]}